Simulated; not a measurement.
{"formula": "HgZn2Te3", "space_group": "Cc", "property": "point defect", "of": {"defect": "Te on Hg's site"}, "method": {"name": "DD-RSH-CAM supercell at one k-point, with the atoms held where r²SCAN+rVV10 left them after a search in PBEsol, and corrected for its size", "program": "VASP 6.6.1, with our DFT code for the band gap and the permittivities, and pydefect 0.10.1 for the correction"}, "notes": ["Charges from +4 to −2 were calculated, in a supercell of 48 atoms whose images lie 11.6 Å apart. There, at one mean-value k-point, away from Γ, VASP relaxed 30 defect structures with PBEsol, and then, with r²SCAN+rVV10, the best at each charge that the defect held. A relaxation stops, often at its first step in the second functional, once it is predicted to gain under 4 meV more in the first or 8 meV in the second, and that gain is counted. One that runs out of steps may have up to 50 meV left. The size correction (after Kumagai and Oba) uses a static permittivity of 13.3 to 13.6 by axis.", "Only the nearest neighbours are listed, so longer bonds may be left out.", "The remaining notes are on the crystal's structure and ground state.", "Without spin–orbit coupling, a narrow gap in r²SCAN+rVV10 of a compound of Sb, Te, Hg or Tl can be too wide as well as too narrow.", "With spin–orbit coupling a gap in r²SCAN+rVV10 is usually too narrow, so it needn't be nearer the real one than the gap without."], "caution": "Some of these results are doubtful; see the notes after them.", "structure": {"cell": {"a": 7.609, "b": 13.22, "c": 7.603, "beta": 109.23}, "sites": [["Hg", "4a", 0, 0.0868, 0], ["Zn", "4a", 0.0021, 0.2538, 0.5027], ["Zn", "4a", 0.0018, 0.417, 0.0013], ["Te", "4a", 0.1088, 0.418, 0.3689], ["Te", "4a", 0.1344, 0.2604, 0.871], ["Te", "4a", 0.1372, 0.0925, 0.3911]], "relaxed_in": "r²SCAN+rVV10", "starting_structure": "a calculated one from the Alexandria database"}, "values": {"host_band_gap_eV": 1.79, "stable_charges": [2, 1, 0, -1, -2], "transition_levels": [{"charges": "+2/+1", "above_valence_band_eV": 0.18, "below_conduction_band_eV": 1.6}, {"charges": "+1/0", "above_valence_band_eV": 0.5, "below_conduction_band_eV": 1.29}, {"charges": "0/-1", "above_valence_band_eV": 1.34, "below_conduction_band_eV": 0.45}, {"charges": "-1/-2", "above_valence_band_eV": 1.34, "below_conduction_band_eV": 0.44}]}, "ground_state": {"method": "r²SCAN+rVV10", "program": "our DFT code", "energy_above_hull_meV_per_atom": 4, "magnetic_order": "none"}, "notes_on_the_results": {"notes": ["VASP then ran DD-RSH-CAM on five of the defect's structures and on the perfect cell, with the atoms held. Those are the states that were stable in r²SCAN or might become so, and the hybrid hasn't tested any other charge. The valence-band top is the perfect cell's highest level, moved by r²SCAN's step from its k-point to the true top, and the gap of 1.8 eV is DD-RSH-CAM's by our DFT code. These values leave out spin–orbit coupling, which narrows the ground state's gap by 0.26 eV. DD-RSH-CAM's share of exact exchange falls from 100% at short range to 11% at long range, which is the inverse of the crystal's electronic permittivity, and is half way between at 0.4 Å.", "As the Fermi level rises through the gap, the defect's charge goes from +2 to +1, then 0, then −1, then −2. (+2/+1) lies 0.18 eV above the valence-band top and 1.60 eV below the conduction-band bottom. (+1/0) lies 0.50 eV above the valence-band top and 1.29 eV below the conduction-band bottom. (0/−1) lies 1.34 eV above the valence-band top and 0.45 eV below the conduction-band bottom. (−1/−2) lies 1.34 eV above the valence-band top and 0.44 eV below the conduction-band bottom.", "Counting from the valence-band top, the study from r²SCAN+rVV10's energies, in HSE06's gap of 1.4 eV, has (+2/+1) at 0.08 eV; (+1/0) at 0.40 eV; (0/−1) at 1.09 eV; (−1/−2) at 1.15 eV. That puts (+2/+1) 1.36 eV, (+1/0) 1.04 eV, (0/−1) 0.35 eV and (−1/−2) 0.29 eV below HSE06's conduction-band bottom.", "At a charge of +2, it has 4 Te at 2.91 to 3.04 Å, where Hg had 4 Te at 2.81 Å. At a charge of +1, with one unpaired electron and 86% of the atoms' spin on two Te, it has 4 Te at 2.91 to 3.38 Å, where Hg had 4 Te at 2.81 Å, and lies 0.7 Å off the site. At a charge of 0, it has 3 Te at 2.88 to 2.94 Å, where Hg had 4 Te at 2.81 Å (of which 1 Te is now 3.68 Å away), and lies 1.1 Å off the site. At a charge of −1, with one unpaired electron and 53% of the atoms' spin on one Te, it has 1 Zn at 2.77 Å and 3 Te at 2.78 to 3.29 Å, where Hg had 4 Te at 2.81 Å (of which 1 Te is now 3.67 Å away), and lies 1.3 Å off the site, and one Te atom has moved 1.0 Å away from the defect's site. At a charge of −2, it has 1 Zn at 2.64 Å and 2 Te at 2.77 to 3.08 Å, where Hg had 4 Te at 2.81 Å (of which 2 Te are now 3.66 to 3.69 Å away), and lies 1.6 Å off the site, and one Te atom has moved 1.1 Å away from the defect's site.", "That near the valence-band top, and at so high a charge, (+2/+1) may not lie in the gap at all, given the error of the correction for the cell's size.", "The charge −1 is stable by only 0.01 eV, which is within this method's error, so it may not be stable at all."], "on_the_method": {"known_error": "This sort of defect wasn't checked systematically, but donors' levels deeper than 0.1 eV were 0.4 eV from measured ones on average, and anion vacancies' 0.2 eV."}}, "run_times": {"this_property": ["Our DFT code, r²SCAN DFPT permittivity and Born charges with their ground state (12 atoms, 4×4×4 k-mesh, further k-points of its own for the field's response): 2.6 min on 16 vCPUs (AMD EPYC).", "Our DFT code, RPA@r²SCAN dielectric matrix at one q-point with its ground state (12 atoms, 1 k-point, 1,506 empty bands, 150 eV screening cutoff): 39 s on 16 vCPUs (AMD EPYC).", "Our DFT code, DD-RSH-CAM single point (12 atoms, 36 k-points): 2.0 min on 16 vCPUs (AMD EPYC).", "Our DFT code, r²SCAN single point, 2 runs (12 atoms): 9 s (3×3×3 k-mesh) and 48 s (5×5×5 k-mesh) on 4 vCPUs.", "Our DFT code, r²SCAN single point with band energies (12 atoms, 4×4×4 k-mesh, bands at 94 k-points): 43 s on 4 vCPUs (Intel Xeon 6975P-C).", "Our DFT code, r²SCAN single point with band energies (12 atoms, 4×4×4 k-mesh, bands at 5 k-points): 3 s on one H100 GPU.", "Our DFT code, HSE06 single point (12 atoms, 36 k-points): 3.5 min on 16 vCPUs (Intel Xeon).", "Our DFT code, r²SCAN single point with band energies (12 atoms, 4×4×4 k-mesh, bands at 4 k-points): 14 s on 4 vCPUs (AMD EPYC 9R45).", "Our DFT code, r²SCAN DFPT Γ-point phonons, permittivity and Born charges with their ground state (12 atoms, 4×4×4 k-mesh, further k-points of its own for the field's response): 18 min on 4 vCPUs (Intel Xeon 6975P-C).", "pydefect, finite-size charge corrections, 31 runs: 2 to 3 s each on 4 vCPUs, summing to 69 s.", "Its runs, timed or not, include those on the perfect crystal, and the semilocal search for the defect's structures."]}}